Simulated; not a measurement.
{"formula": "Y2Bi2O", "space_group": "C2/m", "property": "electric field gradients and quadrupole couplings", "method": {"name": "r²SCAN+rVV10", "program": "dft", "known_error": "In our tests on 74 crystals, 83 quadrupole couplings of various elements lay typically 10% from the measured ones, and within 25% four times in five, though small ones can be far off."}, "notes": ["The gradients are for atoms at rest. Vzz is the tensor's principal value of largest size. A coupling is the size of eQVzz/h, for the isotope's tabulated quadrupole moment Q (Stone, IAEA, INDC(NDS)-0833, 2021, and for Bi arXiv:2503.19488). A site's number counts its element's sites in the structure's order. The gradients are calculated with harder PAW data than usual, which can change the gradients at elements other than Bi by about a tenth.", "Spin–orbit coupling is left out, which can move the gradients at and beside Bi. In our tests it moved some heavy elements' by next to nothing, and Bi's in Bi₂Se₃ by over half."], "caution": "Some of these results are doubtful; see the notes after them.", "structure": {"cell": {"a": 13.228, "b": 4.113, "c": 11.199, "beta": 123.16}, "sites": [["Y", "4i", 0.0338, 0, 0.1951], ["Y", "4i", 0.1961, 0, 0.5804], ["Bi", "4i", 0.3612, 0, 0.936], ["Bi", "4i", 0.4489, 0, 0.3371], ["O", "4i", 0.2127, 0, 0.3935]], "relaxed_in": "r²SCAN+rVV10", "starting_structure": "a calculated one from the Alexandria database"}, "values": {"sites": {"Y1": {"Vzz_1e21_V_per_m2": -8.23, "asymmetry": 0.15}, "Y2": {"Vzz_1e21_V_per_m2": 9.39, "asymmetry": 0.23}, "Bi1": {"Vzz_1e21_V_per_m2": 84.3, "asymmetry": 0.02, "Vzz_axis": "towards a neighbouring Bi", "isotope": "209Bi", "quadrupole_coupling_size_MHz": 861, "highest_NQR_line_MHz": 143}, "Bi2": {"Vzz_1e21_V_per_m2": 90.1, "asymmetry": 0.13, "Vzz_axis": "towards a neighbouring Bi", "isotope": "209Bi", "quadrupole_coupling_size_MHz": 919, "highest_NQR_line_MHz": 153}, "O": {"Vzz_1e21_V_per_m2": 0.81, "asymmetry": 0.23, "isotope": "17O", "quadrupole_coupling_size_MHz": 0.503, "highest_NQR_line_MHz": 0.149}}}, "ground_state": {"method": "r²SCAN+rVV10", "program": "dft", "energy_above_hull_meV_per_atom": 94, "magnetic_order": "none"}, "notes_on_the_results": {"notes": ["By Löwdin's projections, Bi1's p orbital along the axis of Vzz holds 0.93 electrons, and the two across it 1.31 each on average; Bi2's p orbital along the axis of Vzz holds 0.98 electrons, and the two across it 1.36 each on average. These counts move charge from anions to cations, so they compare only between sites with like neighbours, and to about 0.03 electron. In our tests such counts followed large changes of a gradient, but not always those of about 10%.", "At Y1, Y2 and O, a coarser mesh of k-points may change the gradient by up to a quarter, or by 0.04 × 10²¹ V/m² where it is small.", "The remaining notes are on the crystal's structure and ground state.", "Spin–orbit coupling takes the ground state's density of states at the Fermi level from 0.22 to 0.27 per eV per atom."]}, "run_times": {"this_property": ["r²SCAN+rVV10 single point with electric field gradients, 2 runs (10 atoms, 800 eV cutoff): 48 s (864 k-points) and 2.1 min (1,600 k-points) on 16 vCPUs (AMD EPYC).", "r²SCAN+rVV10 single point (10 atoms, 400 k-points): 18 s on 16 vCPUs (AMD EPYC).", "Together these used 51 vCPU-minutes."]}}